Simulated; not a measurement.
{"formula": "Cr0.75Mn0.25B4", "space_group": "Pnnm", "property": "random alloy", "of": {"alloy": "Cr1-xMnxB4", "x": 0.25}, "method": {"name": "r²SCAN on a special quasirandom cell of 80 atoms, at 0 K and without the entropy of mixing", "program": "The DFT code, and icet 4.0 for the arrangement", "known_error": "We have no test on such alloys, and in our tests on eight alloys of two metals, the mixing energy missed the measured or fitted one by 17 meV per atom on average, and by 48 in Cu–Au."}, "notes": ["In our tests two codes' mixing energies differed by up to 1.3 meV per atom, which here would be 0.03 eV in the interaction parameter.", "In our tests on metals, r²SCAN made strong magnets' moments 14% too large on average, and gave moments to many that have no magnetic order, which can also shift a mixing energy.", "The cell holds only 4 Mn atoms, so it is a rough stand-in for a random alloy.", "The distances are means over each shared site's 12 nearest atoms.", "r²SCAN puts the magnetic metals Cr, Fe and Co too low in energy beside many of their compounds, so one that has been made can seem unstable, most of all where that element is among its competing phases. In our tests, the formation energies of CoSb, Co₂P, Zr₂Co, HfCo₂, FeGe, FeSi and Cr₃Si lay about 0.1 to 0.2 eV per atom above measured ones, but those of Pt's alloys with Cr or Fe (CrPt₃, FePt, FePt₃ and Fe₃Pt) lay about as far below."], "structure": {"cell": {"a": 4.681, "b": 5.415, "c": 2.866}, "sites": [[{"Cr": 0.75, "Mn": 0.25}, "2a", 0, 0, 0], ["B", "4g", 0.1639, 0.3684, 0], ["B", "4g", 0.2277, 0.6815, 0]], "relaxed_in": "r²SCAN", "starting_structure": "one between the relaxed CrB4 and MnB4, both begun in the structure of CrB4, which is a calculated one from the Materials Project"}, "values": {"mixing_energy_meV_per_atom": 1.6, "interaction_parameter_eV_per_shared_site": 0.042, "formation_energy_eV_per_atom": -0.261, "net_spin_moment_μB_per_atom": null, "mean_sizes_of_spin_moments_in_atomic_spheres_μB": {"Cr": 0.1, "Mn": 0.44}, "density_g_per_cm3": 4.39, "volume_Å3_per_atom": 7.27, "volume_above_vegards_law_percent": -0.1, "mean_nearest_neighbour_distances_Å": {"Cr–B": 2.16, "Mn–B": 2.16}}, "ground_state": {"method": "r²SCAN", "program": "dft", "energy_above_hull_meV_per_atom": 2}, "notes_on_the_results": {"notes": ["The mixing energy takes the end members on the cell's own k-points, and would be 1.6 meV per atom with them on their usual meshes. In our tests on small cells of metals, the k-points left errors of up to 4 meV per atom in the mixing energy.", "The cell's spins were started in the antiferromagnetic order that was found for MnB4. No other start was tried, so a lower state may exist, and a real alloy's spins may be disordered. The mixing energy is taken from each end member's own lowest state, which for CrB4 has no moments.", "The cell's net moment of 0.01 μB per atom doesn't count as a value, since it depends on how this one arrangement shares the atoms between the two directions of spin.", "The structure is the supercell's average, in CrB4's symmetry, and the atoms lie up to 0.07 Å from its sites. A learned potential took the relaxation's first steps, and DFT finished it.", "The formation energy is relative to antiferromagnetic bcc Cr, antiferromagnetic δ-Mn (lower in r²SCAN than its usual form) and α-rhombohedral B."]}, "run_times": {"this_property": ["r²SCAN single point, 13 runs (10 atoms): from 6 s (504 k-points, light settings) to 14 s (384 k-points, spin-polarised, light settings) on 4 vCPUs (AMD EPYC), summing to 2.1 min.", "r²SCAN single point, 11 runs (spin-polarised, light settings): from 5 s (10 atoms, 450 k-points) to 13 s (20 atoms, 180 k-points) on 16 vCPUs (AMD EPYC), summing to 88 s.", "r²SCAN relaxation (10 atoms, 540 k-points, 6 steps): 4 s on 16 vCPUs (AMD EPYC).", "r²SCAN single point with band energies, 2 runs (10 atoms, 588 k-points): 6 s (bands at 470 k-points) and 11 s (bands at 1,580 k-points) on 16 vCPUs (AMD EPYC).", "r²SCAN single point with band energies, 2 runs (10 atoms, 588 k-points): 6 s (bands at 25 k-points) and 9 s (bands at 40 k-points) on 4 vCPUs (AMD EPYC).", "The learned potential PET-OMat, first guess at the structure, which DFT may not use (10 atoms): 10 s on 4 vCPUs (AMD EPYC).", "r²SCAN single point, 10 runs (10 atoms): from 6 s (144 k-points, spin-polarised) to 13 s (384 k-points, spin-polarised, light settings) on 4 vCPUs (AMD EPYC), summing to 99 s.", "r²SCAN single point, 20 runs (spin-polarised): from 6 s (10 atoms, 450 k-points, light settings) to 5.3 min (80 atoms, 150 k-points) on 16 vCPUs (AMD EPYC), summing to 8.9 min.", "r²SCAN relaxation, 5 runs (spin-polarised): from 12 s (10 atoms, 540 k-points, 8 steps) to 6.2 min (80 atoms, 64 k-points, 6 steps) on 16 vCPUs (AMD EPYC), summing to 13 min.", "r²SCAN single point with band energies (10 atoms, 1,232 k-points, bands at 756 k-points, spin-polarised): 17 s on 16 vCPUs (AMD EPYC).", "The learned potential PET-OMat, relaxations of the shaken end members, with the choice of their supercell (80 atoms): 26 s on 4 vCPUs (AMD EPYC).", "icet and the learned potential PET-OMat, search for a special quasirandom structure, and its relaxation to start DFT from (80 atoms): 31 s on 4 vCPUs (AMD EPYC).", "Together these used 6.8 vCPU-hours.", "Its runs, timed or not, include those on its pure end members."]}}